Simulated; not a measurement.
{"formula": "CaMgCu2Ge2", "space_group": "P-3m1", "property": "relaxed structure and formation energy", "method": {"name": "r²SCAN", "program": "dft", "known_error": "On alloys and other crystals with few anions or none in our tests, it missed measured formation enthalpies by 0.05 eV per atom and volumes by 1.5% on average. Its competing phases and elements may have used any of our builds. Put on one zero, their energies agreed within 0.13 meV per atom in nine of ten, but about one magnetic run in fifty ended in another state."}, "notes": ["A learned potential took the relaxation's first steps, and DFT finished it. No distortion of lower symmetry was looked for, except any that an order of spins or orbitals brings, so the crystal may be unstable against one.", "The hull is built from a list of measured and predicted phases of these elements, in the same method. Most of those were relaxed by a learned potential and then loosely by DFT, which in a few left the potential's cell as it was.", "In our tests the cohesive energies of 22 transition metals missed by 0.4 eV per atom on average, and a compound carries its elements' errors in proportion.", "The states at the Fermi level are averaged over about 0.1 eV.", "The formation energy is relative to fcc Ca, hcp Mg, fcc Cu and diamond Ge.", "Our list of phases has no other structure of this formula, so none was compared."], "values": {"formation_energy_eV_per_atom": -0.369, "energy_above_hull_meV_per_atom": 37, "cohesive_energy_eV_per_atom": 3.59, "band_gap_eV": 0.0, "states_at_fermi_level_per_eV_per_atom": 0.33, "unenhanced_sommerfeld_coefficient_mJ_per_K2_per_mol_of_atoms": 0.78, "density_g_per_cm3": 5.27, "volume_Å3_per_atom": 17.7, "magnetic_order": "none", "dimensions_of_bonding": 3, "is_polar": false, "nearest_neighbours_Å": {"Cu–Ge": 2.44, "Mg–Cu": 2.74, "Ca–Ge": 3.1}, "neighbours": {"Ca": "6 Ge at 3.10 Å, 6 Cu at 3.28 Å and 2 Mg at 3.47 Å", "Mg": "6 Cu at 2.74 Å, 6 Ge at 2.87 Å and 2 Ca at 3.47 Å", "Cu": "4 Ge (3 at 2.44 and 1 at 2.80 Å), 3 Mg at 2.74 Å and 3 Ca at 3.28 Å", "Ge": "4 Cu (3 at 2.44 and 1 at 2.80 Å), 3 Mg at 2.87 Å and 3 Ca at 3.10 Å"}, "shortest_distances_of_other_pairs_Å": {"Cu–Cu": 3.51, "Ge–Ge": 3.91}, "lowest_mixture_of_other_formulas": [{"formula": "CaCu2Ge2", "space_group": "I4/mmm", "share_of_atoms": 0.556, "formation_energy_eV_per_atom": -0.414, "structure_is_from": "the Materials Project"}, {"formula": "Mg2Cu3Ge", "space_group": "P6_3/mmc", "share_of_atoms": 0.222, "formation_energy_eV_per_atom": -0.211, "structure_is_from": "the Materials Project"}, {"formula": "CaMgGe", "space_group": "Pnma", "share_of_atoms": 0.167, "formation_energy_eV_per_atom": -0.661, "structure_is_from": "the Materials Project"}, {"formula": "Mg2Ge", "space_group": "Fm-3m", "share_of_atoms": 0.056, "formation_energy_eV_per_atom": -0.351, "structure_is_from": "the Materials Project"}], "energy_above_that_mixture_meV_per_atom": 37}, "structure": {"cell": {"a": 4.204, "c": 6.938}, "sites": [["Ca", "1a", 0, 0, 0], ["Mg", "1b", 0, 0, 0.5], ["Cu", "2d", "1/3", "2/3", 0.3177], ["Ge", "2d", "1/3", "2/3", 0.7212]], "relaxed_in": "r²SCAN", "before_relaxation": {"source": "a calculated one from the Alexandria database", "space_group": "P-3m1", "cell": {"a": 4.246, "c": 6.982}, "sites": [["Ca", "1a", 0, 0, 0], ["Mg", "1b", 0, 0, 0.5], ["Cu", "2d", "1/3", "2/3", 0.3185], ["Ge", "2d", "1/3", "2/3", 0.725]]}}, "notes_on_the_results": {"notes": ["No lower state came from starting with parallel spins."]}, "run_times": {"relaxation_and_ground_state": ["The learned potential PET-MAD, first guess at the structure, which DFT may not use (6 atoms): 12 s on 4 vCPUs (AMD EPYC).", "r²SCAN single point, 5 runs (6 atoms): from 7 s (375 k-points, light settings) to 16 s (972 k-points) on 4 vCPUs (AMD EPYC), summing to 52 s.", "r²SCAN relaxation (6 atoms, 450 k-points, 5 steps): 17 s on 4 vCPUs (AMD EPYC).", "r²SCAN single point with band energies (6 atoms, 450 k-points, bands at 231 k-points): 21 s on 4 vCPUs (AMD EPYC).", "Together these used 6.8 vCPU-minutes."]}}